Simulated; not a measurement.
{"series": "A molecule breaks one of a surface atom's bonds (the etchant: HF; the proton's relay: HF; the surface: Si(110), with one H on each top Si atom; the site: 1; the atom's end groups: F₂; the atom's bonds to the solid: 2; the earlier steps: 1 × HF; the kind of bond: one to the solid)", "what_changes": "the bond", "about": "These values are gathered from the members' own records, and the series may have further members that aren't given here. A pair of members is compared in the methods that have both. The methods disagree on it if two put it in opposite orders, each by more than any stated margin, and it's otherwise too close to tell if one is within that margin. Signs are counted likewise. A percentage is null where the mean size is within the margin. Agreement between methods doesn't show that they're right.", "quantities": [{"quantity": "the barrier from the lowest earlier minimum on the surface to the saddle, in eV", "methods_and_checks": [{"for": ["to *Si (a back bond)"], "about": "Plane-wave PAW DFT on slabs in VASP 6.6.1, with no zero-point terms. A learned potential proposed the structures, r²SCAN+rVV10 converged them, and any other method is a single point on those. Where 17 saddles from the same search were set against experiments, mostly for small molecules on silicon and metals, r²SCAN+rVV10's energy from the gas was off by 0.38 eV on average (70% of their mean size), and too low in 16. Against seven measured activation energies of eliminations from silanes, halodisilanes and germanes in the gas, r²SCAN+rVV10 with zero-point terms was off by 0.18 eV on average (8%), and missed our mark on the changes between like reactions (0.28 eV off, or about 100% of their mean size). On those molecules ωB97M-V (7%) and CCSD(T) (5%) met our marks. The highest step of one atom's removal didn't predict the measured activation energies of eight whole etches of Si and SiO₂, and missed our mark. Three of those, all by halogens or their atoms, had a stage for which no path to a stable product was found, and the other five were off by 0.8 eV on average (about 80%). These checks, and any counts of repeated searches, are from calculations in our DFT code, another code. The quickest 26 of 28 steps that were searched afresh in both codes had the same sort of outcome, though in one a search found only a part of the path. Their r²SCAN+rVV10 barriers and other energies differed by a mean 0.018 eV (under 2%), and by at most 0.05 eV but for two reaction energies (0.13 and 0.28 eV), whose searches probably found different products. The other 2 weren't compared. RPBE has no dispersion term, so can put a state that dispersion binds, as it does a large adsorbed molecule, far too high. The methods' agreement is therefore also counted without it. A value “on a cluster” is a hybrid's on the slab, corrected to the named method on a cluster that is cut from it, and so isn't independent of that hybrid's."}, {"for": ["to *SiH (a chain bond)"], "about": "Plane-wave PAW DFT on slabs in VASP 6.6.1, with no zero-point terms. A learned potential proposed the structures, r²SCAN+rVV10 converged them, and any other method is a single point on those. Where 17 saddles from the same search were set against experiments, mostly for small molecules on silicon and metals, r²SCAN+rVV10's energy from the gas was off by 0.38 eV on average (70% of their mean size), and too low in 16. Against seven measured activation energies of eliminations from silanes, halodisilanes and germanes in the gas, r²SCAN+rVV10 with zero-point terms was off by 0.18 eV on average (8%), and missed our mark on the changes between like reactions (0.28 eV off, or about 100% of their mean size). On those molecules ωB97M-V (7%) and CCSD(T) (5%) met our marks. The highest step of one atom's removal didn't predict the measured activation energies of eight whole etches of Si and SiO₂, and missed our mark. Three of those, all by halogens or their atoms, had a stage for which no path to a stable product was found, and the other five were off by 0.8 eV on average (about 80%). These checks, and any counts of repeated searches, are from calculations in our DFT code, another code. The quickest 26 of 28 steps that were searched afresh in both codes had the same sort of outcome, though in one a search found only a part of the path. Their r²SCAN+rVV10 barriers and other energies differed by a mean 0.018 eV (under 2%), and by at most 0.05 eV but for two reaction energies (0.13 and 0.28 eV), whose searches probably found different products. The other 2 weren't compared. RPBE has no dispersion term, so can put a state that dispersion binds, as it does a large adsorbed molecule, far too high. The methods' agreement is therefore also counted without it."}], "members": [{"member": "to *Si (a back bond)", "note": "Its own record lists a doubt. On its path the second molecule reacts by itself, and relays no proton, and the first only takes its place afterwards. Earlier steps pressed their atoms into a tight place, and the value includes the relief of any strain there.", "r²SCAN+rVV10": 1.34, "HSE06-D3(BJ)": 1.53, "rev-vdW-DF2": 1.36, "RPBE": 1.53, "ωB97M-V on a cluster": 1.55}, {"member": "to *SiH (a chain bond)", "note": "Its own record lists a doubt. Earlier steps pressed their atoms into a tight place, and the value includes the relief of any strain there.", "r²SCAN+rVV10": 1.52, "HSE06-D3(BJ)": 1.84, "rev-vdW-DF2": 1.47, "RPBE": 1.83}], "agreement": {"margin": 0.03, "all methods but RPBE and ωB97M-V on a cluster": {"on_each_member's_sign": {"agree": 2, "disagree": 0}, "on_each_pair's_order": {"agree": 1, "disagree": 0}}, "all methods": {"on_each_member's_sign": {"agree": 2, "disagree": 0}, "on_each_pair's_order": {"agree": 1, "disagree": 0}}, "HSE06-D3(BJ) against r²SCAN+rVV10": {"on_each_member's_sign": {"agree": 2, "disagree": 0}, "on_each_pair's_order": {"agree": 1, "disagree": 0}, "mean_difference": 0.255, "mean_absolute_difference_as_percent_of_the_mean_size": 17.8, "mean_absolute_difference_in_changes_between_members_as_percent_of_their_mean_size": 72.2}, "rev-vdW-DF2 against r²SCAN+rVV10": {"on_each_member's_sign": {"agree": 2, "disagree": 0}, "on_each_pair's_order": {"agree": 1, "disagree": 0}, "mean_difference": -0.015, "mean_absolute_difference_as_percent_of_the_mean_size": 2.4, "mean_absolute_difference_in_changes_between_members_as_percent_of_their_mean_size": 38.9}, "RPBE against r²SCAN+rVV10": {"on_each_member's_sign": {"agree": 2, "disagree": 0}, "on_each_pair's_order": {"agree": 1, "disagree": 0}, "mean_difference": 0.25, "mean_absolute_difference_as_percent_of_the_mean_size": 17.5, "mean_absolute_difference_in_changes_between_members_as_percent_of_their_mean_size": 66.7}}}, {"quantity": "the largest rise on the whole way from the reactants to the products, any desorption included, in eV", "methods_and_checks": [{"for": ["to *Si (a back bond)"], "about": "Plane-wave PAW DFT on slabs in VASP 6.6.1, with no zero-point terms. A learned potential proposed the structures, r²SCAN+rVV10 converged them, and any other method is a single point on those. Where 17 saddles from the same search were set against experiments, mostly for small molecules on silicon and metals, r²SCAN+rVV10's energy from the gas was off by 0.38 eV on average (70% of their mean size), and too low in 16. Against seven measured activation energies of eliminations from silanes, halodisilanes and germanes in the gas, r²SCAN+rVV10 with zero-point terms was off by 0.18 eV on average (8%), and missed our mark on the changes between like reactions (0.28 eV off, or about 100% of their mean size). On those molecules ωB97M-V (7%) and CCSD(T) (5%) met our marks. The highest step of one atom's removal didn't predict the measured activation energies of eight whole etches of Si and SiO₂, and missed our mark. Three of those, all by halogens or their atoms, had a stage for which no path to a stable product was found, and the other five were off by 0.8 eV on average (about 80%). These checks, and any counts of repeated searches, are from calculations in our DFT code, another code. The quickest 26 of 28 steps that were searched afresh in both codes had the same sort of outcome, though in one a search found only a part of the path. Their r²SCAN+rVV10 barriers and other energies differed by a mean 0.018 eV (under 2%), and by at most 0.05 eV but for two reaction energies (0.13 and 0.28 eV), whose searches probably found different products. The other 2 weren't compared. RPBE has no dispersion term, so can put a state that dispersion binds, as it does a large adsorbed molecule, far too high. The methods' agreement is therefore also counted without it. A value “on a cluster” is a hybrid's on the slab, corrected to the named method on a cluster that is cut from it, and so isn't independent of that hybrid's."}, {"for": ["to *SiH (a chain bond)"], "about": "Plane-wave PAW DFT on slabs in VASP 6.6.1, with no zero-point terms. A learned potential proposed the structures, r²SCAN+rVV10 converged them, and any other method is a single point on those. Where 17 saddles from the same search were set against experiments, mostly for small molecules on silicon and metals, r²SCAN+rVV10's energy from the gas was off by 0.38 eV on average (70% of their mean size), and too low in 16. Against seven measured activation energies of eliminations from silanes, halodisilanes and germanes in the gas, r²SCAN+rVV10 with zero-point terms was off by 0.18 eV on average (8%), and missed our mark on the changes between like reactions (0.28 eV off, or about 100% of their mean size). On those molecules ωB97M-V (7%) and CCSD(T) (5%) met our marks. The highest step of one atom's removal didn't predict the measured activation energies of eight whole etches of Si and SiO₂, and missed our mark. Three of those, all by halogens or their atoms, had a stage for which no path to a stable product was found, and the other five were off by 0.8 eV on average (about 80%). These checks, and any counts of repeated searches, are from calculations in our DFT code, another code. The quickest 26 of 28 steps that were searched afresh in both codes had the same sort of outcome, though in one a search found only a part of the path. Their r²SCAN+rVV10 barriers and other energies differed by a mean 0.018 eV (under 2%), and by at most 0.05 eV but for two reaction energies (0.13 and 0.28 eV), whose searches probably found different products. The other 2 weren't compared. RPBE has no dispersion term, so can put a state that dispersion binds, as it does a large adsorbed molecule, far too high. The methods' agreement is therefore also counted without it."}], "members": [{"member": "to *Si (a back bond)", "note": "Its own record lists a doubt. On its path the second molecule reacts by itself, and relays no proton, and the first only takes its place afterwards. Earlier steps pressed their atoms into a tight place, and the value includes the relief of any strain there.", "r²SCAN+rVV10": 1.34, "HSE06-D3(BJ)": 1.53, "rev-vdW-DF2": 1.36, "RPBE": 1.53, "ωB97M-V on a cluster": 1.55}, {"member": "to *SiH (a chain bond)", "note": "Its own record lists a doubt. Earlier steps pressed their atoms into a tight place, and the value includes the relief of any strain there.", "r²SCAN+rVV10": 1.52, "HSE06-D3(BJ)": 1.84, "rev-vdW-DF2": 1.47, "RPBE": 1.83}], "agreement": {"margin": 0.03, "all methods but RPBE and ωB97M-V on a cluster": {"on_each_member's_sign": {"agree": 2, "disagree": 0}, "on_each_pair's_order": {"agree": 1, "disagree": 0}}, "all methods": {"on_each_member's_sign": {"agree": 2, "disagree": 0}, "on_each_pair's_order": {"agree": 1, "disagree": 0}}, "HSE06-D3(BJ) against r²SCAN+rVV10": {"on_each_member's_sign": {"agree": 2, "disagree": 0}, "on_each_pair's_order": {"agree": 1, "disagree": 0}, "mean_difference": 0.255, "mean_absolute_difference_as_percent_of_the_mean_size": 17.8, "mean_absolute_difference_in_changes_between_members_as_percent_of_their_mean_size": 72.2}, "rev-vdW-DF2 against r²SCAN+rVV10": {"on_each_member's_sign": {"agree": 2, "disagree": 0}, "on_each_pair's_order": {"agree": 1, "disagree": 0}, "mean_difference": -0.015, "mean_absolute_difference_as_percent_of_the_mean_size": 2.4, "mean_absolute_difference_in_changes_between_members_as_percent_of_their_mean_size": 38.9}, "RPBE against r²SCAN+rVV10": {"on_each_member's_sign": {"agree": 2, "disagree": 0}, "on_each_pair's_order": {"agree": 1, "disagree": 0}, "mean_difference": 0.25, "mean_absolute_difference_as_percent_of_the_mean_size": 17.5, "mean_absolute_difference_in_changes_between_members_as_percent_of_their_mean_size": 66.7}}}, {"quantity": "the saddle's energy from the gas, in eV", "methods_and_checks": [{"for": ["to *Si (a back bond)"], "about": "Plane-wave PAW DFT on slabs in VASP 6.6.1, with no zero-point terms. A learned potential proposed the structures, r²SCAN+rVV10 converged them, and any other method is a single point on those. Where 17 saddles from the same search were set against experiments, mostly for small molecules on silicon and metals, r²SCAN+rVV10's energy from the gas was off by 0.38 eV on average (70% of their mean size), and too low in 16. Against seven measured activation energies of eliminations from silanes, halodisilanes and germanes in the gas, r²SCAN+rVV10 with zero-point terms was off by 0.18 eV on average (8%), and missed our mark on the changes between like reactions (0.28 eV off, or about 100% of their mean size). On those molecules ωB97M-V (7%) and CCSD(T) (5%) met our marks. The highest step of one atom's removal didn't predict the measured activation energies of eight whole etches of Si and SiO₂, and missed our mark. Three of those, all by halogens or their atoms, had a stage for which no path to a stable product was found, and the other five were off by 0.8 eV on average (about 80%). These checks, and any counts of repeated searches, are from calculations in our DFT code, another code. The quickest 26 of 28 steps that were searched afresh in both codes had the same sort of outcome, though in one a search found only a part of the path. Their r²SCAN+rVV10 barriers and other energies differed by a mean 0.018 eV (under 2%), and by at most 0.05 eV but for two reaction energies (0.13 and 0.28 eV), whose searches probably found different products. The other 2 weren't compared. RPBE has no dispersion term, so can put a state that dispersion binds, as it does a large adsorbed molecule, far too high. The methods' agreement is therefore also counted without it. A value “on a cluster” is a hybrid's on the slab, corrected to the named method on a cluster that is cut from it, and so isn't independent of that hybrid's."}, {"for": ["to *SiH (a chain bond)"], "about": "Plane-wave PAW DFT on slabs in VASP 6.6.1, with no zero-point terms. A learned potential proposed the structures, r²SCAN+rVV10 converged them, and any other method is a single point on those. Where 17 saddles from the same search were set against experiments, mostly for small molecules on silicon and metals, r²SCAN+rVV10's energy from the gas was off by 0.38 eV on average (70% of their mean size), and too low in 16. Against seven measured activation energies of eliminations from silanes, halodisilanes and germanes in the gas, r²SCAN+rVV10 with zero-point terms was off by 0.18 eV on average (8%), and missed our mark on the changes between like reactions (0.28 eV off, or about 100% of their mean size). On those molecules ωB97M-V (7%) and CCSD(T) (5%) met our marks. The highest step of one atom's removal didn't predict the measured activation energies of eight whole etches of Si and SiO₂, and missed our mark. Three of those, all by halogens or their atoms, had a stage for which no path to a stable product was found, and the other five were off by 0.8 eV on average (about 80%). These checks, and any counts of repeated searches, are from calculations in our DFT code, another code. The quickest 26 of 28 steps that were searched afresh in both codes had the same sort of outcome, though in one a search found only a part of the path. Their r²SCAN+rVV10 barriers and other energies differed by a mean 0.018 eV (under 2%), and by at most 0.05 eV but for two reaction energies (0.13 and 0.28 eV), whose searches probably found different products. The other 2 weren't compared. RPBE has no dispersion term, so can put a state that dispersion binds, as it does a large adsorbed molecule, far too high. The methods' agreement is therefore also counted without it."}], "members": [{"member": "to *Si (a back bond)", "note": "Its own record lists a doubt. On its path the second molecule reacts by itself, and relays no proton, and the first only takes its place afterwards. Earlier steps pressed their atoms into a tight place, and the value includes the relief of any strain there.", "r²SCAN+rVV10": 0.59, "HSE06-D3(BJ)": 0.87, "rev-vdW-DF2": 0.67, "RPBE": 1.23, "ωB97M-V on a cluster": 0.93}, {"member": "to *SiH (a chain bond)", "note": "Its own record lists a doubt. Earlier steps pressed their atoms into a tight place, and the value includes the relief of any strain there.", "r²SCAN+rVV10": 0.8, "HSE06-D3(BJ)": 1.22, "rev-vdW-DF2": 0.82, "RPBE": 1.56}], "agreement": {"margin": 0.03, "all methods but RPBE and ωB97M-V on a cluster": {"on_each_member's_sign": {"agree": 2, "disagree": 0}, "on_each_pair's_order": {"agree": 1, "disagree": 0}}, "all methods": {"on_each_member's_sign": {"agree": 2, "disagree": 0}, "on_each_pair's_order": {"agree": 1, "disagree": 0}}, "HSE06-D3(BJ) against r²SCAN+rVV10": {"on_each_member's_sign": {"agree": 2, "disagree": 0}, "on_each_pair's_order": {"agree": 1, "disagree": 0}, "mean_difference": 0.35, "mean_absolute_difference_as_percent_of_the_mean_size": 50.4, "mean_absolute_difference_in_changes_between_members_as_percent_of_their_mean_size": 66.7}, "rev-vdW-DF2 against r²SCAN+rVV10": {"on_each_member's_sign": {"agree": 2, "disagree": 0}, "on_each_pair's_order": {"agree": 1, "disagree": 0}, "mean_difference": 0.05, "mean_absolute_difference_as_percent_of_the_mean_size": 7.2, "mean_absolute_difference_in_changes_between_members_as_percent_of_their_mean_size": 28.6}, "RPBE against r²SCAN+rVV10": {"on_each_member's_sign": {"agree": 2, "disagree": 0}, "on_each_pair's_order": {"agree": 1, "disagree": 0}, "mean_difference": 0.7, "mean_absolute_difference_as_percent_of_the_mean_size": 100.7, "mean_absolute_difference_in_changes_between_members_as_percent_of_their_mean_size": 57.1}}}, {"quantity": "the adsorption energy, in eV", "methods_and_checks": [{"for": ["to *Si (a back bond)"], "about": "Plane-wave PAW DFT on slabs in VASP 6.6.1, with no zero-point terms. A learned potential proposed the structures, r²SCAN+rVV10 converged them, and any other method is a single point on those. Where 17 saddles from the same search were set against experiments, mostly for small molecules on silicon and metals, r²SCAN+rVV10's energy from the gas was off by 0.38 eV on average (70% of their mean size), and too low in 16. Against seven measured activation energies of eliminations from silanes, halodisilanes and germanes in the gas, r²SCAN+rVV10 with zero-point terms was off by 0.18 eV on average (8%), and missed our mark on the changes between like reactions (0.28 eV off, or about 100% of their mean size). On those molecules ωB97M-V (7%) and CCSD(T) (5%) met our marks. The highest step of one atom's removal didn't predict the measured activation energies of eight whole etches of Si and SiO₂, and missed our mark. Three of those, all by halogens or their atoms, had a stage for which no path to a stable product was found, and the other five were off by 0.8 eV on average (about 80%). These checks, and any counts of repeated searches, are from calculations in our DFT code, another code. The quickest 26 of 28 steps that were searched afresh in both codes had the same sort of outcome, though in one a search found only a part of the path. Their r²SCAN+rVV10 barriers and other energies differed by a mean 0.018 eV (under 2%), and by at most 0.05 eV but for two reaction energies (0.13 and 0.28 eV), whose searches probably found different products. The other 2 weren't compared. RPBE has no dispersion term, so can put a state that dispersion binds, as it does a large adsorbed molecule, far too high. The methods' agreement is therefore also counted without it. A value “on a cluster” is a hybrid's on the slab, corrected to the named method on a cluster that is cut from it, and so isn't independent of that hybrid's."}, {"for": ["to *SiH (a chain bond)"], "about": "Plane-wave PAW DFT on slabs in VASP 6.6.1, with no zero-point terms. A learned potential proposed the structures, r²SCAN+rVV10 converged them, and any other method is a single point on those. Where 17 saddles from the same search were set against experiments, mostly for small molecules on silicon and metals, r²SCAN+rVV10's energy from the gas was off by 0.38 eV on average (70% of their mean size), and too low in 16. Against seven measured activation energies of eliminations from silanes, halodisilanes and germanes in the gas, r²SCAN+rVV10 with zero-point terms was off by 0.18 eV on average (8%), and missed our mark on the changes between like reactions (0.28 eV off, or about 100% of their mean size). On those molecules ωB97M-V (7%) and CCSD(T) (5%) met our marks. The highest step of one atom's removal didn't predict the measured activation energies of eight whole etches of Si and SiO₂, and missed our mark. Three of those, all by halogens or their atoms, had a stage for which no path to a stable product was found, and the other five were off by 0.8 eV on average (about 80%). These checks, and any counts of repeated searches, are from calculations in our DFT code, another code. The quickest 26 of 28 steps that were searched afresh in both codes had the same sort of outcome, though in one a search found only a part of the path. Their r²SCAN+rVV10 barriers and other energies differed by a mean 0.018 eV (under 2%), and by at most 0.05 eV but for two reaction energies (0.13 and 0.28 eV), whose searches probably found different products. The other 2 weren't compared. RPBE has no dispersion term, so can put a state that dispersion binds, as it does a large adsorbed molecule, far too high. The methods' agreement is therefore also counted without it."}], "members": [{"member": "to *Si (a back bond)", "note": "Its own record lists a doubt. On its path the second molecule reacts by itself, and relays no proton, and the first only takes its place afterwards. Earlier steps pressed their atoms into a tight place, and the value includes the relief of any strain there.", "r²SCAN+rVV10": -0.75, "HSE06-D3(BJ)": -0.66, "rev-vdW-DF2": -0.68, "RPBE": -0.31, "ωB97M-V on a cluster": -0.63}, {"member": "to *SiH (a chain bond)", "note": "Its own record lists a doubt. Earlier steps pressed their atoms into a tight place, and the value includes the relief of any strain there.", "r²SCAN+rVV10": -0.73, "HSE06-D3(BJ)": -0.61, "rev-vdW-DF2": -0.65, "RPBE": -0.27}], "agreement": {"margin": 0.03, "all methods but RPBE and ωB97M-V on a cluster": {"on_each_member's_sign": {"agree": 2, "disagree": 0}, "on_each_pair's_order": {"agree": 0, "disagree": 0, "too_close_to_tell": 1}}, "all methods": {"on_each_member's_sign": {"agree": 2, "disagree": 0}, "on_each_pair's_order": {"agree": 0, "disagree": 0, "too_close_to_tell": 1}}, "HSE06-D3(BJ) against r²SCAN+rVV10": {"on_each_member's_sign": {"agree": 2, "disagree": 0}, "on_each_pair's_order": {"agree": 0, "disagree": 0, "too_close_to_tell": 1}, "mean_difference": 0.105, "mean_absolute_difference_as_percent_of_the_mean_size": 14.2, "mean_absolute_difference_in_changes_between_members_as_percent_of_their_mean_size": null}, "rev-vdW-DF2 against r²SCAN+rVV10": {"on_each_member's_sign": {"agree": 2, "disagree": 0}, "on_each_pair's_order": {"agree": 0, "disagree": 0, "too_close_to_tell": 1}, "mean_difference": 0.075, "mean_absolute_difference_as_percent_of_the_mean_size": 10.1, "mean_absolute_difference_in_changes_between_members_as_percent_of_their_mean_size": null}, "RPBE against r²SCAN+rVV10": {"on_each_member's_sign": {"agree": 2, "disagree": 0}, "on_each_pair's_order": {"agree": 0, "disagree": 0, "too_close_to_tell": 1}, "mean_difference": 0.45, "mean_absolute_difference_as_percent_of_the_mean_size": 60.8, "mean_absolute_difference_in_changes_between_members_as_percent_of_their_mean_size": null}}}, {"quantity": "the reaction energy, in eV", "methods_and_checks": [{"for": ["to *Si (a back bond)"], "about": "Plane-wave PAW DFT on slabs in VASP 6.6.1, with no zero-point terms. A learned potential proposed the structures, r²SCAN+rVV10 converged them, and any other method is a single point on those. Where 17 saddles from the same search were set against experiments, mostly for small molecules on silicon and metals, r²SCAN+rVV10's energy from the gas was off by 0.38 eV on average (70% of their mean size), and too low in 16. Against seven measured activation energies of eliminations from silanes, halodisilanes and germanes in the gas, r²SCAN+rVV10 with zero-point terms was off by 0.18 eV on average (8%), and missed our mark on the changes between like reactions (0.28 eV off, or about 100% of their mean size). On those molecules ωB97M-V (7%) and CCSD(T) (5%) met our marks. The highest step of one atom's removal didn't predict the measured activation energies of eight whole etches of Si and SiO₂, and missed our mark. Three of those, all by halogens or their atoms, had a stage for which no path to a stable product was found, and the other five were off by 0.8 eV on average (about 80%). These checks, and any counts of repeated searches, are from calculations in our DFT code, another code. The quickest 26 of 28 steps that were searched afresh in both codes had the same sort of outcome, though in one a search found only a part of the path. Their r²SCAN+rVV10 barriers and other energies differed by a mean 0.018 eV (under 2%), and by at most 0.05 eV but for two reaction energies (0.13 and 0.28 eV), whose searches probably found different products. The other 2 weren't compared. RPBE has no dispersion term, so can put a state that dispersion binds, as it does a large adsorbed molecule, far too high. The methods' agreement is therefore also counted without it. A value “on a cluster” is a hybrid's on the slab, corrected to the named method on a cluster that is cut from it, and so isn't independent of that hybrid's."}, {"for": ["to *SiH (a chain bond)"], "about": "Plane-wave PAW DFT on slabs in VASP 6.6.1, with no zero-point terms. A learned potential proposed the structures, r²SCAN+rVV10 converged them, and any other method is a single point on those. Where 17 saddles from the same search were set against experiments, mostly for small molecules on silicon and metals, r²SCAN+rVV10's energy from the gas was off by 0.38 eV on average (70% of their mean size), and too low in 16. Against seven measured activation energies of eliminations from silanes, halodisilanes and germanes in the gas, r²SCAN+rVV10 with zero-point terms was off by 0.18 eV on average (8%), and missed our mark on the changes between like reactions (0.28 eV off, or about 100% of their mean size). On those molecules ωB97M-V (7%) and CCSD(T) (5%) met our marks. The highest step of one atom's removal didn't predict the measured activation energies of eight whole etches of Si and SiO₂, and missed our mark. Three of those, all by halogens or their atoms, had a stage for which no path to a stable product was found, and the other five were off by 0.8 eV on average (about 80%). These checks, and any counts of repeated searches, are from calculations in our DFT code, another code. The quickest 26 of 28 steps that were searched afresh in both codes had the same sort of outcome, though in one a search found only a part of the path. Their r²SCAN+rVV10 barriers and other energies differed by a mean 0.018 eV (under 2%), and by at most 0.05 eV but for two reaction energies (0.13 and 0.28 eV), whose searches probably found different products. The other 2 weren't compared. RPBE has no dispersion term, so can put a state that dispersion binds, as it does a large adsorbed molecule, far too high. The methods' agreement is therefore also counted without it."}], "members": [{"member": "to *Si (a back bond)", "note": "Its own record lists a doubt. On its path the second molecule reacts by itself, and relays no proton, and the first only takes its place afterwards. Earlier steps pressed their atoms into a tight place, and the value includes the relief of any strain there.", "r²SCAN+rVV10": -1.98, "HSE06-D3(BJ)": -1.76, "rev-vdW-DF2": -1.81, "RPBE": -1.85, "ωB97M-V on a cluster": -2.03}, {"member": "to *SiH (a chain bond)", "note": "Its own record lists a doubt. Earlier steps pressed their atoms into a tight place, and the value includes the relief of any strain there. It's to the lowest product found. The path's own is -0.77 eV in r²SCAN+rVV10.", "r²SCAN+rVV10": -0.92, "HSE06-D3(BJ)": -0.69, "rev-vdW-DF2": -0.72, "RPBE": -0.19}], "agreement": {"margin": 0.03, "all methods but RPBE and ωB97M-V on a cluster": {"on_each_member's_sign": {"agree": 2, "disagree": 0}, "on_each_pair's_order": {"agree": 1, "disagree": 0}}, "all methods": {"on_each_member's_sign": {"agree": 2, "disagree": 0}, "on_each_pair's_order": {"agree": 1, "disagree": 0}}, "HSE06-D3(BJ) against r²SCAN+rVV10": {"on_each_member's_sign": {"agree": 2, "disagree": 0}, "on_each_pair's_order": {"agree": 1, "disagree": 0}, "mean_difference": 0.225, "mean_absolute_difference_as_percent_of_the_mean_size": 15.5, "mean_absolute_difference_in_changes_between_members_as_percent_of_their_mean_size": 0.9}, "rev-vdW-DF2 against r²SCAN+rVV10": {"on_each_member's_sign": {"agree": 2, "disagree": 0}, "on_each_pair's_order": {"agree": 1, "disagree": 0}, "mean_difference": 0.185, "mean_absolute_difference_as_percent_of_the_mean_size": 12.8, "mean_absolute_difference_in_changes_between_members_as_percent_of_their_mean_size": 2.8}, "RPBE against r²SCAN+rVV10": {"on_each_member's_sign": {"agree": 2, "disagree": 0}, "on_each_pair's_order": {"agree": 1, "disagree": 0}, "mean_difference": 0.43, "mean_absolute_difference_as_percent_of_the_mean_size": 29.7, "mean_absolute_difference_in_changes_between_members_as_percent_of_their_mean_size": 56.6}}}]}